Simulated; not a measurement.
{"case": "C in place of As at the interface of Pt(001) on GaAs(001)", "method": "The results below are calculated by density functional theory, and not measured. Each follows the name of its functional. The learned potential PET-MAD relaxed 63 starting structures. From its lowest, undistorted sites, forms found in other regions and displacements of the best, r²SCAN in our DFT code (PAW, 500 eV, Gaussian smearing of 0.1 eV) relaxed 15 to 0.02 eV/Å on a shifted 3×3 k-mesh, and gave the listed sites' values on 5×5. The slab has a dipole correction. Its two ends are held, at the distance that PET-MAD's relaxation or else the clean cell gave, unless r²SCAN's stress across it was over 0.3 GPa and so reset that. HSE06, also in our DFT code, ran on the whole cell at r²SCAN's structures. Its value is its difference from r²SCAN on 2×2, added to r²SCAN's. Taking that on 2×2 with another shift instead moves the energies and shifts that are given by up to 0.05 eV. For 3 of HSE06's sites our DFT code warned that a state with a gap or unpaired electrons might lie lower, which wasn't pursued. Band edges are the bulk crystal's in the same functional, placed in the cell by the potential at its atoms. For the lower density, only each region's lowest site, and any undistorted rival of a distorted one, were relaxed again by r²SCAN in a wider cell, with spin where they had it and values on 3×3. The meshes leave a change of under about 0.03 eV between the densities unresolved. A site has spin only where a moment is given. Nothing has spin–orbit coupling.", "check_against_measurements": "Too few measurements were found to check this method on compounds: r²SCAN missed 5 measured shifts of the barrier, all but one by hydrogen at an unknown density, by 0.06 eV (root mean square), against 0.14 eV for guessing no change. At contacts on Si and Ge the same method failed its checks of both segregation energies and shifts. No measurement tested a segregation or partition energy at a contact on a compound, which site is lowest, the barriers themselves, or any value in HSE06 or at the lower density.", "numerical_checks": "In 24 cases at contacts, r²SCAN single points in VASP came within 0.08 eV of our DFT code's for one segregation energy each and any shift, and a finer k-mesh moved those by up to 0.04 eV. A longer search found no lower site for that energy but for a form of Se in Si that only a dense sheet can take. A slab thinner by a fifth moved four dopants' energies at one contact by up to 0.07 eV from the semiconductor's interior and 0.13 eV from the metal's.", "limits": "This is one ordered interface at 0 K, with one dopant atom in each cell. It has no steps, dislocations, vacancies, clusters or second phases, which can dominate a real sample, and nothing tests whether so much of the dopant would dissolve.", "interface": "Calculated figures here are r²SCAN's, unless another method is named. Pt (fcc, space group Fm-3m, with a = 3.94 Å before straining) is laid with its (001) face on GaAs(001), and its [1 0 0] direction along the semiconductor's [1 1 0]. The semiconductor has r²SCAN's own lattice, and the contact is strained to fit it, by +1.7% both along that direction and across it. That leaves it under a mean tension of 1.9 GPa, which a relaxed film lacks. That stress lowers a dopant's energy inside the contact by about 0.06 eV for each 5 Å³ that it adds, and does the opposite for one that shrinks the crystal. This orientation was picked because it fits a small cell, and needn't be the one in which a real film grows. The GaAs ends in a plane of 4 Ga. The next plane has 8 Pt, and the one over it 8 Pt. The bonds from the semiconductor to the contact, up to 1.2 times the sum of the covalent radii, are 16 Ga–Pt of 2.54 to 2.59 Å and 2 As–Pt of 2.69 Å. The slab has 30 Å of the semiconductor under 16 Å of the contact. The contact's far face is held on the strained crystal's sites, and is bare. The clean slab is calculated without spin, though r²SCAN would give the contact moments of up to 0.4 μB an atom, which the real metal lacks. Hydrogen closes 6 of the 8 bonds of the semiconductor's far face, and lone pairs fill the rest. The learned potential PET-MAD searched over where each crystal ends and how the two lie, with single atoms of Pt added or removed, and r²SCAN relaxed 10 of its lowest structures. The lowest of those was taken, with chemical potentials in the middle of their range. Short anneals with that potential then found no lower arrangement of the same atoms. The search may have missed a lower structure, and kept only abrupt ones, so any mixing or further reaction of the two crystals is left out. The structure wasn't compared with a measured one.", "definitions": "The segregation energy is that of the cell with C on the lowest site found at the interface, less that with it on the lowest found in one side's interior, both in place of As. It is negative where the dopant prefers the interface, which reaches from about 5.3 Å under the boundary to 3.7 Å over it. The boundary is the height at which GaAs, below, meets Pt. The energies in sites count from that lowest site at the interface. Every cell is neutral and has one dopant, so in an interior too the dopants form a sheet. Its carriers can pass to the other side, 1 to 2 nm away, so that reference isn't a bulk crystal's at a set Fermi level. The shift is the doped cell's barrier for electrons less the clean cell's, from the electrostatic potential at the deep atoms of each side, so that it includes any band bending in the first 1 to 2 nm. The barrier for holes changes by as much the other way. A barrier lies between the Fermi level and a band edge of bulk GaAs, and is negative where the Fermi level is in that band. It wasn't tried in place of Ga or Pt or as an interstitial, where it may lie lower.", "warnings": ["HSE06 had a coarse k-mesh here, on which other contacts' shifts were up to about 0.1 eV off.", "Some of these results are doubtful; see the notes after them."], "dopant_density_in_1e14_per_cm2": 1.56, "segregation_energy_eV": {"from the interior of GaAs": {"r2SCAN": -0.71, "HSE06": -0.89}}, "electron_barrier_shift_eV": {"r2SCAN": 0.15, "HSE06": 0.17}, "lowest_site_at_the_interface": {"relaxed_in": "r2SCAN", "place": "the second atomic layer of GaAs", "sort": "in place of As", "height_over_the_boundary_A": -2.3, "neighbours": "4 Ga at 2.00 to 2.03 Å", "replaces_atom": 81}, "barriers_eV": {"r2SCAN": {"clean": {"for electrons": 0.59, "for holes": 0.37}, "doped": {"for electrons": 0.74, "for holes": 0.22}}, "HSE06": {"clean": {"for electrons": 0.84, "for holes": 0.51}, "doped": {"for electrons": 1.01, "for holes": 0.34}}}, "at_a_lower_density_in_r2SCAN": {"dopant_density_in_1e14_per_cm2": 0.78, "segregation_energy_eV": {"from the interior of GaAs": -0.58}, "electron_barrier_shift_eV": 0.07, "neighbours_at_the_interface": "4 Ga at 2.00 to 2.03 Å"}, "sites": [{"relaxed_in": "r2SCAN", "place": "the interior of GaAs", "sort": "in place of As", "height_over_the_boundary_A": -16.4, "neighbours": "4 Ga at 2.05 Å", "replaces_atom": 38, "counts_as_the_interface": false, "energy_eV": {"r2SCAN": 0.71, "HSE06": 0.89}, "raises_the_upper_ends_levels_against_the_lowers_by_eV": {"r2SCAN": -0.46}}, {"relaxed_in": "r2SCAN", "place": "the eighth atomic layer of GaAs", "sort": "in place of As", "height_over_the_boundary_A": -10.7, "neighbours": "4 Ga at 2.05 to 2.06 Å", "replaces_atom": 42, "counts_as_the_interface": false, "energy_eV": {"r2SCAN": 0.62}, "raises_the_upper_ends_levels_against_the_lowers_by_eV": {"r2SCAN": -0.39}}, {"relaxed_in": "r2SCAN", "place": "the fourth atomic layer of GaAs", "sort": "in place of As", "height_over_the_boundary_A": -5.1, "neighbours": "4 Ga at 2.03 to 2.06 Å", "replaces_atom": 79, "counts_as_the_interface": true, "energy_eV": {"r2SCAN": 0.4, "HSE06": 0.49}, "electron_barrier_shift_eV": {"r2SCAN": 0.37, "HSE06": 0.48}}, {"relaxed_in": "r2SCAN", "place": "the second atomic layer of GaAs", "sort": "in place of As", "height_over_the_boundary_A": -2.3, "neighbours": "4 Ga at 2.00 to 2.03 Å", "replaces_atom": 81, "counts_as_the_interface": true, "energy_eV": {"r2SCAN": 0.0, "HSE06": 0.0}, "electron_barrier_shift_eV": {"r2SCAN": 0.15, "HSE06": 0.17}}], "change_in_an_electrons_potential_energy": {"about": "In r²SCAN, with the dopant on that lowest site: the median over the other atoms in slices of 4 Å, against the deep atoms of GaAs.", "height_over_the_boundary_A": [-30, -26, -22, -18, -14, -10, -7, -2, 2, 6, 9, 13, 16], "eV": [0.0, 0.0, 0.0, 0.0, 0.0, 0.0, 0.04, -0.06, -0.14, -0.15, -0.15, -0.15, -0.15]}, "structures": {"about": "Cartesian positions in Å, both relaxed in r²SCAN. The doped one has the lowest site at the interface, and began from PET-MAD's relaxed structure. Atoms count from 1.", "cell": [[8.0141, 0.0, 0.0], [0.0, 8.0141, 0.0], [0.0, 0.0, 60.8403]], "boundary_z": 38.16, "held_atoms": [1, 2, 8, 9, 15, 16, 22, 23, 29, 30, 31, 32, 33, 34, 123, 124, 129, 130, 135, 136, 141, 142, 147, 148, 153, 154, 159, 160, 165, 166], "clean": ["As 1.995 0.055 7.341", "Ga 4.171 4.026 8.948", "As 3.997 6.024 10.361", "Ga 6.001 1.984 11.778", "As 6.001 4.008 13.180", "Ga -0.001 0.003 14.614", "As 8.004 2.006 16.031", "As 1.994 3.874 7.729", "Ga 3.824 0.018 8.948", "As 3.997 2.017 10.360", "Ga 6.001 6.032 11.780", "As 6.001 0.002 13.211", "Ga 7.995 4.010 14.614", "As 8.004 6.013 16.031", "As 6.002 7.880 7.730", "Ga 7.831 4.026 8.948", "As 8.005 6.025 10.361", "Ga 1.994 2.025 11.780", "As 1.994 4.009 13.212", "Ga 3.989 0.003 14.614", "As 3.998 2.006 16.031", "As 6.001 4.060 7.341", "Ga 0.165 0.019 8.948", "As 8.005 2.018 10.361", "Ga 1.994 5.991 11.779", "As 1.994 0.001 13.181", "Ga 4.007 4.010 14.614", "As 3.998 6.013 16.031", "H 1.994 6.561 7.213", "H 1.994 4.654 6.445", "H 1.993 2.507 7.095", "H 6.002 6.513 7.095", "H 6.001 0.646 6.446", "H 6.001 2.552 7.217", "Ga 1.994 6.011 17.447", "As 1.994 0.003 18.863", "Ga 3.996 4.010 20.285", "As 3.994 6.013 21.703", "Ga 6.001 2.006 23.114", "As 6.001 4.010 24.529", "Ga 7.995 0.003 25.956", "As 7.990 2.006 27.374", "Ga 1.994 6.013 28.763", "As 1.994 0.003 30.169", "Ga 3.955 4.010 31.629", "Ga 1.994 2.009 17.448", "As 1.994 4.010 18.867", "Ga 3.994 0.003 20.285", "As 3.994 2.006 21.702", "Ga 6.001 6.014 23.114", "As 6.001 0.003 24.530", "Ga 7.995 4.010 25.956", "As 7.990 6.013 27.374", "Ga 1.994 2.006 28.763", "As 1.994 4.010 30.169", "Ga 3.955 0.003 31.629", "Ga 6.001 6.016 17.451", "As 6.001 0.003 18.871", "Ga 8.005 4.010 20.285", "As 8.007 6.013 21.703", "Ga 1.994 2.007 23.127", "As 1.994 4.010 24.548", "Ga 4.006 0.003 25.956", "As 4.012 2.006 27.374", "Ga 6.001 6.013 28.821", "As 6.001 0.003 30.251", "Ga 0.032 4.010 31.629", "Ga 6.001 2.004 17.450", "As 6.001 4.010 18.867", "Ga 8.007 0.003 20.285", "As 8.007 2.006 21.702", "Ga 1.994 6.013 23.127", "As 1.994 0.003 24.547", "Ga 4.006 4.010 25.956", "As 4.012 6.013 27.374", "Ga 6.001 2.006 28.821", "As 6.001 4.010 30.251", "Ga 0.032 0.003 31.629", "As 3.927 6.013 33.047", "Ga 6.000 2.006 34.329", "As 6.000 4.010 35.696", "Ga 7.819 0.003 37.338", "Pt 7.984 2.006 38.904", "Pt 6.000 2.006 40.954", "Pt 3.981 2.006 42.836", "Pt 3.919 0.003 40.898", "Pt 1.993 0.003 42.835", "Pt 1.993 0.002 38.725", "As 3.927 2.006 33.047", "Ga 6.000 6.013 34.329", "As 6.000 0.003 35.696", "Ga 7.819 4.010 37.338", "Pt 7.983 6.014 38.904", "Pt 6.000 6.013 40.954", "Pt 3.981 6.014 42.836", "Pt 3.919 4.010 40.898", "Pt 1.993 4.010 42.835", "Pt 1.993 4.011 38.725", "As 0.059 6.013 33.047", "Ga 1.993 2.006 34.605", "As 1.993 4.010 36.041", "Ga 4.181 0.003 37.338", "Pt 4.016 2.006 38.904", "Pt 1.993 2.006 40.847", "Pt 0.005 2.006 42.836", "Pt 0.067 0.003 40.898", "Pt 6.000 0.003 42.812", "Pt 6.000 0.003 39.110", "As 0.059 2.006 33.047", "Ga 1.993 6.013 34.606", "As 1.993 0.003 36.041", "Ga 4.181 4.010 37.338", "Pt 4.017 6.013 38.904", "Pt 1.993 6.013 40.847", "Pt 0.005 6.014 42.836", "Pt 0.067 4.010 40.898", "Pt 6.000 4.010 42.812", "Pt 6.000 4.010 39.110", "Pt 6.000 2.006 44.730", "Pt 4.005 2.006 46.669", "Pt 1.993 2.007 48.607", "Pt 8.002 2.007 50.527", "Pt 6.000 2.006 52.421", "Pt 3.997 2.006 54.340", "Pt 3.995 0.003 44.751", "Pt 1.993 0.003 46.679", "Pt 8.006 0.003 48.605", "Pt 6.000 0.003 50.523", "Pt 3.996 0.003 52.421", "Pt 1.993 0.003 54.340", "Pt 6.000 6.014 44.730", "Pt 4.005 6.014 46.669", "Pt 1.993 6.014 48.607", "Pt 8.002 6.014 50.527", "Pt 6.000 6.014 52.421", "Pt 3.997 6.014 54.340", "Pt 3.995 4.010 44.751", "Pt 1.993 4.010 46.679", "Pt 8.006 4.010 48.605", "Pt 6.000 4.010 50.523", "Pt 3.996 4.010 52.421", "Pt 1.993 4.010 54.340", "Pt 1.993 2.006 44.754", "Pt 7.995 2.006 46.669", "Pt 6.000 2.007 48.611", "Pt 3.997 2.007 50.527", "Pt 1.993 2.006 52.421", "Pt 8.004 2.006 54.340", "Pt 8.005 0.003 44.751", "Pt 6.000 0.003 46.675", "Pt 3.994 0.003 48.605", "Pt 1.993 0.003 50.526", "Pt 8.004 0.003 52.421", "Pt 6.000 0.003 54.340", "Pt 1.993 6.014 44.754", "Pt 7.995 6.014 46.669", "Pt 6.000 6.014 48.611", "Pt 3.997 6.014 50.527", "Pt 1.993 6.014 52.421", "Pt 8.004 6.014 54.340", "Pt 8.005 4.010 44.751", "Pt 6.000 4.010 46.675", "Pt 3.994 4.010 48.605", "Pt 1.993 4.010 50.526", "Pt 8.004 4.010 52.421", "Pt 6.000 4.010 54.340"], "doped": ["As 1.995 0.055 7.620", "Ga 4.171 4.026 9.227", "As 4.009 6.025 10.642", "Ga 6.015 1.985 12.060", "As 6.024 4.008 13.463", "Ga 0.025 0.003 14.897", "As 8.039 2.006 16.316", "As 1.994 3.874 8.009", "Ga 3.824 0.018 9.227", "As 4.009 2.017 10.641", "Ga 6.016 6.032 12.061", "As 6.024 0.002 13.494", "Ga 8.021 4.010 14.897", "As 8.038 6.014 16.316", "As 6.002 7.880 8.009", "Ga 7.831 4.026 9.227", "As 8.017 6.024 10.641", "Ga 2.009 2.025 12.061", "As 2.017 4.009 13.495", "Ga 4.014 0.003 14.897", "As 4.032 2.006 16.316", "As 6.001 4.060 7.621", "Ga 0.165 0.019 9.227", "As 8.017 2.018 10.641", "Ga 2.008 5.992 12.060", "As 2.017 0.001 13.463", "Ga 4.032 4.010 14.898", "As 4.032 6.014 16.316", "H 1.994 6.561 7.493", "H 1.994 4.654 6.725", "H 1.993 2.507 7.374", "H 6.002 6.513 7.375", "H 6.001 0.646 6.725", "H 6.001 2.552 7.497", "Ga 2.031 6.012 17.734", "As 2.039 0.003 19.152", "Ga 4.045 4.011 20.570", "As 4.053 6.012 21.991", "Ga 6.060 2.011 23.408", "As 6.069 4.011 24.834", "Ga 8.068 0.004 26.240", "As 8.077 1.999 27.667", "Ga 2.075 6.038 29.076", "As 2.091 0.004 30.536", "Ga 4.045 4.011 31.890", "Ga 2.031 2.008 17.734", "As 2.039 4.010 19.153", "Ga 4.044 0.004 20.574", "As 4.053 2.009 21.991", "Ga 6.060 6.011 23.408", "As 6.068 0.004 24.818", "Ga 8.075 4.011 26.257", "As 8.078 6.024 27.667", "Ga 2.075 1.984 29.076", "As 2.078 4.011 30.445", "Ga 4.103 0.004 31.970", "Ga 6.038 6.017 17.735", "As 6.046 0.003 19.157", "Ga 8.052 4.011 20.570", "As 8.062 6.012 21.990", "Ga 2.052 2.009 23.411", "As 2.061 4.011 24.835", "Ga 4.072 0.004 26.238", "As 4.079 1.999 27.664", "Ga 6.079 6.018 29.094", "As 6.090 0.004 30.525", "Ga 0.109 4.011 31.882", "Ga 6.038 2.004 17.735", "As 6.046 4.010 19.151", "Ga 8.054 0.004 20.574", "As 8.062 2.009 21.990", "Ga 2.052 6.013 23.411", "As 2.060 0.004 24.827", "Ga 4.067 4.011 26.254", "As 4.079 6.024 27.664", "Ga 6.079 2.005 29.094", "As 6.081 4.011 30.506", "Ga 0.079 0.004 31.952", "As 4.097 5.975 33.350", "Ga 6.118 2.333 34.766", "C 6.181 4.011 35.860", "Ga 7.875 0.003 37.402", "Pt 7.950 2.036 38.920", "Pt 5.959 1.979 40.960", "Pt 3.954 2.001 42.837", "Pt 3.907 0.003 40.883", "Pt 1.975 0.003 42.836", "Pt 1.996 0.003 38.782", "As 4.097 2.048 33.350", "Ga 6.118 5.690 34.766", "As 6.032 0.004 35.832", "Ga 7.610 4.009 37.287", "Pt 7.950 5.984 38.920", "Pt 5.959 6.041 40.960", "Pt 3.954 6.019 42.837", "Pt 3.863 4.010 40.912", "Pt 1.970 4.010 42.855", "Pt 1.883 4.011 38.666", "As 0.089 5.982 33.332", "Ga 2.083 2.053 34.763", "As 2.284 4.011 36.236", "Ga 4.139 0.006 37.379", "Pt 3.973 2.084 38.869", "Pt 1.973 2.014 40.843", "Pt -0.016 1.998 42.835", "Pt 0.033 0.003 40.896", "Pt 5.977 0.003 42.826", "Pt 5.969 0.003 39.051", "As 0.089 2.040 33.332", "Ga 2.083 5.967 34.763", "As 2.005 0.003 36.118", "Ga 4.598 4.012 37.138", "Pt 3.973 5.937 38.868", "Pt 1.974 6.006 40.843", "Pt -0.016 6.022 42.835", "Pt 0.054 4.010 40.929", "Pt 5.977 4.010 42.810", "Pt 5.968 4.010 39.199", "Pt 5.982 2.009 44.732", "Pt 3.994 2.007 46.673", "Pt 1.985 2.007 48.608", "Pt 7.999 2.006 50.527", "Pt 6.000 2.007 52.421", "Pt 3.997 2.007 54.340", "Pt 3.978 0.003 44.756", "Pt 1.981 0.003 46.682", "Pt 7.996 0.003 48.607", "Pt 5.995 0.003 50.526", "Pt 3.996 0.003 52.421", "Pt 1.993 0.003 54.340", "Pt 5.982 6.011 44.732", "Pt 3.994 6.013 46.673", "Pt 1.985 6.013 48.608", "Pt 7.999 6.014 50.527", "Pt 6.000 6.014 52.421", "Pt 3.997 6.014 54.340", "Pt 3.980 4.010 44.755", "Pt 1.978 4.010 46.680", "Pt 7.998 4.010 48.606", "Pt 5.996 4.010 50.524", "Pt 3.996 4.010 52.421", "Pt 1.993 4.010 54.340", "Pt 1.975 2.006 44.763", "Pt 7.980 2.005 46.673", "Pt 5.992 2.006 48.613", "Pt 3.993 2.006 50.527", "Pt 1.993 2.007 52.421", "Pt 8.004 2.007 54.340", "Pt 7.990 0.003 44.754", "Pt 5.988 0.003 46.677", "Pt 3.987 0.003 48.606", "Pt 1.989 0.003 50.526", "Pt 8.004 0.003 52.421", "Pt 6.000 0.003 54.340", "Pt 1.975 6.014 44.763", "Pt 7.980 6.015 46.673", "Pt 5.992 6.014 48.613", "Pt 3.993 6.014 50.527", "Pt 1.993 6.014 52.421", "Pt 8.004 6.014 54.340", "Pt 7.986 4.010 44.753", "Pt 5.988 4.010 46.677", "Pt 3.985 4.010 48.607", "Pt 1.988 4.010 50.526", "Pt 8.004 4.010 52.421", "Pt 6.000 4.010 54.340"]}, "notes_on_the_results": {"warnings": ["On some of the other sites r²SCAN's Fermi level reaches a band edge, which limits their shifts."]}, "run_times": ["r²SCAN relaxation in our DFT code, 19 runs (166 atoms): 454 to 1,698 s each on 16 vCPUs (AMD EPYC, Intel Xeon).", "search of the dopant's sites with the learned potential PET-MAD (166 atoms): 358 s on 16 vCPUs (AMD EPYC).", "r²SCAN single point in our DFT code, 11 runs (166 to 332 atoms): 346 to 1,897 s each on 32 vCPUs (AMD EPYC).", "HSE06 single point in our DFT code, 4 runs (166 atoms): 440 to 579 s each on 32 vCPUs (AMD EPYC).", "r²SCAN single point in our DFT code, 8 runs (166 atoms): 158 to 268 s each on 16 vCPUs (AMD EPYC).", "run in our DFT code that needed a larger machine, 4 runs (166 atoms): 522 to 661 s each on 32 vCPUs (AMD EPYC).", "run in our DFT code that needed a larger machine, 2 runs (166 atoms): 470 to 490 s each on 60 vCPUs (AMD EPYC, Intel Xeon).", "HSE06 single point in our DFT code, 4 runs (166 atoms): 426 to 783 s each on 60 vCPUs (AMD EPYC, Intel Xeon).", "r²SCAN relaxation in our DFT code, 3 runs (332 atoms): 693 to 739 s each on 32 vCPUs (AMD EPYC).", "r²SCAN band edges of a bulk crystal in our DFT code, 2 runs (2 atoms): 5 to 7 s each on 16 vCPUs (AMD EPYC).", "HSE06 band edges of a bulk crystal in our DFT code (2 atoms): 8 s on 16 vCPUs (AMD EPYC)."]}